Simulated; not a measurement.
{"formula": "ZrGeTe4", "space_group": "Cmc2_1", "property": "point defect", "of": {"defect": "Br on Te's site", "site": ["Te", "4a", 0, 0.2217, 0.4233]}, "method": {"name": "HSE06 supercell at one k-point, with the atoms held where r²SCAN+rVV10 left them after a search in PBEsol, and corrected for its size", "program": "VASP 6.6.1, with our DFT code for the band gap and the permittivities, and pydefect 0.10.1 for the correction"}, "notes": ["Charges from +3 to −1 were calculated, in a supercell of 48 atoms whose images lie 10.1 Å apart. There, at one mean-value k-point, away from Γ, VASP relaxed 18 defect structures with PBEsol, and then, with r²SCAN+rVV10, the best at each charge that the defect held. A relaxation stops, often at its first step in the second functional, once it is predicted to gain under 4 meV more in the first or 8 meV in the second, and that gain is counted. One that runs out of steps may have up to 50 meV left. The size correction (after Kumagai and Oba) uses a static permittivity of 11 to 21 by axis. Of three sites it is on the one that is lowest at a charge of +1, by 0.30 and 0.40 eV in PBEsol. Its other charges were started only there, and on another site its levels may differ. Of the four sites that Te has, only three were calculated.", "Only the nearest neighbours are listed, so longer bonds may be left out.", "A shallow level's depth isn't the hybrid's own, since the model takes its mass and permittivity from the study in r²SCAN."], "caution": "Some of these results are doubtful; see the notes after them.", "values": {"host_band_gap_eV": 0.75, "stable_charges": [1, 0], "further_charges_may_be_stable": true, "transition_levels": [{"charges": "+1/0", "above_valence_band_eV": 0.72, "below_conduction_band_eV": 0.02, "kind": "shallow donor"}]}, "structure": {"cell": {"a": 4.007, "b": 16.194, "c": 11.078}, "sites": [["Zr", "4a", 0, 0.1529, 0], ["Ge", "4a", 0, 0.2716, 0.1911], ["Te", "4a", 0, 0.1208, 0.7264], ["Te", "4a", 0, 0.2217, 0.4233], ["Te", "4a", 0, 0.3994, 0.6859], ["Te", "4a", 0, 0.4815, 0.4698]], "relaxed_in": "r²SCAN+rVV10", "starting_structure": "a measured one from the Crystallography Open Database"}, "ground_state": {"method": "r²SCAN+rVV10", "program": "our DFT code", "energy_above_hull_meV_per_atom": 0, "magnetic_order": "none"}, "notes_on_the_results": {"notes": ["VASP then ran HSE06 on three of the defect's structures and on the perfect cell, with the atoms held. Those are the states that were stable in r²SCAN or might become so, and the hybrid hasn't tested any other charge. The valence-band top is the perfect cell's highest level, moved by r²SCAN's step from its k-point to the true top, and the gap of 0.7 eV is HSE06's by our DFT code. These values leave out spin–orbit coupling, which narrows the ground state's gap by 0.09 eV.", "A charge of −1 isn't counted, since its last carriers may belong to the host, and stay near the defect only in so small a cell. But it may be a real state of the defect.", "As the Fermi level rises through the gap, the defect's charge seems to go from +1 to 0, then −1. (+1/0) is shallow: no deeper state of its electron was found, and a hydrogen-like model with a calculated band mass of 0.39 free-electron masses binds it by roughly 0.021 eV. (0/−1) isn't settled, and came out 0.74 eV above the valence-band top and 0.01 eV below the conduction-band bottom.", "Counting from the valence-band top, the study from r²SCAN+rVV10's energies, in the same gap, has (+1/0) shallow, about 0.021 eV from the conduction-band bottom by a hydrogen-like model.", "At a charge of +1, it has 1 Ge at 2.83 Å and 2 Zr at 2.84 Å, where Te had 1 Ge at 2.70 Å and 2 Zr at 2.98 Å, and lies 0.3 Å off the site. At a charge of −1, it has 2 Zr at 2.82 to 2.91 Å and 1 Ge at 2.99 Å, where Te had 1 Ge at 2.70 Å and 2 Zr at 2.98 Å, and lies 0.3 Å off the site.", "In HSE06 some of the charge is in a band at a charge of 0, so that state is left out.", "These further numbers aren't settled. A state at a charge of 0 isn't counted, since some of the charge is in a band. If it is counted, then by HSE06's own states, at +1, 0 and −1, (+1/0) lies 0.06 eV inside the conduction band. The energy of so spread an electron depends on the cell. At its one k-point, the perfect crystal's lowest empty level lies 0.25 eV above the conduction-band bottom, and the electron gains up to 0.09 eV by exchange with itself.", "The remaining notes are on the crystal's structure and ground state.", "In r²SCAN+rVV10, a gap as narrow as this crystal's is often half the real one, or less."], "on_the_method": {"known_error": "Twenty donors' levels were 0.13 eV from measured ones on average, but the eight deeper than 0.1 eV were 0.3 off and the worst 1.2."}}, "run_times": {"this_property": ["Our DFT code, r²SCAN single point, 2 runs (12 atoms): 9 s (24 k-points) and 18 s (120 k-points) on 4 vCPUs (AMD EPYC).", "Our DFT code, r²SCAN single point with band energies (12 atoms, 81 k-points, bands at 100 k-points): 24 s on 16 vCPUs (AMD EPYC).", "Our DFT code, r²SCAN single point with band energies (12 atoms, 81 k-points, bands at 18 k-points): 30 s on 4 vCPUs (AMD EPYC).", "Our DFT code, HSE06 single point with band energies (12 atoms, 81 k-points, bands at 4 k-points): 2.9 min on 32 vCPUs (AMD EPYC).", "Our DFT code, r²SCAN single point with band energies (12 atoms, 81 k-points, bands at 4 k-points): 23 s on 4 vCPUs (AMD EPYC).", "Our DFT code, r²SCAN DFPT Γ-point phonons, permittivity and Born charges with their ground state (12 atoms, 120 k-points, further k-points of its own for the field's response): 3.2 min on 16 vCPUs (AMD EPYC).", "pydefect, finite-size charge corrections, 19 runs: 2 to 3 s each on 4 vCPUs, summing to 40 s.", "Its runs, timed or not, include those on the perfect crystal, and the semilocal search for the defect's structures."]}}